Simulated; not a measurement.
{"formula": "Pt3Au3Te8", "space_group": "R-3m", "property": "plasma frequency and Fermi velocity", "method": {"name": "r²SCAN+rVV10", "program": "The DFT code and BoltzTraP2 26.3.1", "known_error": "In our tests on 28 metals, its plasma frequencies missed the measured ones by 13% in the median and were mostly too high, most of all in the magnets Fe and FeSn, at 1.7 and 2.6 times the measured."}, "notes": ["BoltzTraP2 interpolated the bands from 189 irreducible k-points. The sums over the Fermi surface are at 300 K, without spin–orbit coupling. The plasma frequency is Drude's, unscreened. All electrons are taken to have one mean free path λ, which isn't calculated. Correlations that make electrons heavier are left out."], "values": {"plasma_frequency_eV": 2.57, "rms_fermi_velocity_1e5_m_per_s": 3.92, "resistivity_times_mean_free_path_1e-16_ohm_m2": 32.3, "lowest_plasma_frequency_eV": 2.53, "highest_plasma_frequency_eV": 2.64, "resistivity_times_mean_free_path_along_best_axis_1e-16_ohm_m2": 31.3, "resistivity_times_mean_free_path_along_worst_axis_1e-16_ohm_m2": 32.9}, "structure": {"cell": {"a": 8.097, "c": 19.759}, "sites": [["Pt", "9d", 0.5, 0, 0.5], ["Au", "3a", 0, 0, 0], ["Au", "6c", 0, 0, 0.3765], ["Te", "6c", 0, 0, 0.2375], ["Te", "18h", 0.1521, 0.8479, 0.0909]], "relaxed_in": "r²SCAN+rVV10", "starting_structure": "a calculated one from the Alexandria database"}, "ground_state": {"method": "r²SCAN+rVV10", "program": "dft", "energy_above_hull_meV_per_atom": 99, "magnetic_order": "none"}, "notes_on_the_results": {"notes": ["The plasma frequency is 2.53 eV in the ab plane and 2.64 along c, with a root mean square of 2.57. On their own k-mesh, these sums have 0.44 states per eV and atom at the Fermi level.", "The resistivity times λ is 32.9 × 10⁻¹⁶ Ω m² in the ab plane and 31.3 along c, with a harmonic mean of 32.3."]}, "run_times": {"this_property": ["r²SCAN+rVV10 single point with band energies, 5 runs (14 atoms, 5×5×5 k-mesh): from 14 s (bands at 32 k-points) to 72 s (bands at 320 k-points) on 16 vCPUs (Intel Xeon), summing to 3.1 min.", "BoltzTraP2, band interpolation and Boltzmann transport, 3 runs (14 atoms): from 3 s (8 bands, 32 irreducible k-points) to 4 s (9 bands, 189 irreducible k-points) on 4 vCPUs (AMD EPYC), summing to 11 s.", "Together these used 51 vCPU-minutes."]}}